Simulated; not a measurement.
{"formula": "Cu2VO5", "space_group": "Pnnm", "property": "band gap and magnetic moments under pressure", "method": {"name": "r²SCAN, from cells of slightly less and more volume with the shape and atoms relaxed, at 0 K", "program": "dft", "known_error": "In our tests of r²SCAN on nine mostly stiff crystals without moments, the gap's dE/d ln V was on average 1.0 eV from the measured one and its dE/dP 7 meV per GPa, though a soft crystal's error per GPa can be many times that, and those tests say nothing of a magnet's slopes."}, "notes": ["The remaining notes are on the crystal's structure and ground state.", "r²SCAN can choose the wrong magnetic order, or give one to a crystal that really has none."], "caution": "Some of these results are doubtful; see the notes after them.", "values": {"gap_slope_with_pressure_meV_per_GPa": 3.2, "gap_slope_with_log_volume_eV": -0.22, "least_direct_gap_slope_with_log_volume_eV": -0.32, "log_moment_slope_with_log_volume": 0.7, "hydrostatic_bulk_modulus_GPa": 69.8}, "structure": {"cell": {"a": 8.072, "b": 9.13, "c": 5.629}, "sites": [["Cu", "4e", 0, 0, 0.248], ["Cu", "4g", 0.3557, 0.1005, 0], ["V", "4g", 0.2685, 0.7449, 0], ["O", "4g", 0.1259, 0.07, 0], ["O", "4g", 0.3705, 0.5712, 0], ["O", "4g", 0.4069, 0.8947, 0], ["O", "8h", 0.1501, 0.7548, 0.2415]], "relaxed_in": "r²SCAN", "starting_structure": "a calculated one from the Alexandria database"}, "ground_state": {"method": "r²SCAN", "program": "dft", "energy_above_hull_meV_per_atom": 53, "band_gap_eV": 0.36, "magnetic_order": "antiferromagnetic"}, "notes_on_the_results": {"notes": ["With 1% less and more volume (steps of 0.01 in ln V), and the shape and atoms relaxed, in the same magnetic order, the pressure changes by +0.72 and −0.68 GPa, which is a bulk modulus of 69.8 GPa. Each 1% of volume changes a by 0.25%, b by 0.58% and c by 0.17%.", "The r²SCAN gap changes by +2 meV when squeezed and by −2 meV when stretched, so dE/d ln V is −0.22 eV and dE/dP is 3.2 meV per GPa.", "The least direct gap changes by +3 meV when squeezed and by −3 meV when stretched, so its dE/d ln V is −0.32 eV and its dE/dP is 4.6 meV per GPa.", "The integral of the spin density's size, which is 0.11 μB per atom, changes by −0.70% when squeezed and by +0.69% when stretched, so d ln m/d ln V is 0.70.", "Its elastic constants didn't settle whether the structure is mechanically stable, and these results are for it with its symmetry kept.", "A slope of under 1 eV in the volume is within the method's error, so even its sign is unsure.", "The remaining notes are on the crystal's structure and ground state.", "Without a U, the gap in r²SCAN of a compound with moments on an open d shell can be several times too narrow."]}, "run_times": {"this_property": ["r²SCAN relaxation in a fixed cell, 6 runs (32 atoms, 90 k-points, spin-polarised): from 52 s (2 steps) to 4.0 min (5 steps) on 16 vCPUs, summing to 15 min.", "r²SCAN single point with band energies, 3 runs (32 atoms, 90 k-points, bands at 50 k-points, spin-polarised): 94 s to 2.3 min each on 16 vCPUs (Intel Xeon), summing to 5.6 min.", "Together these used 5.6 vCPU-hours."]}}